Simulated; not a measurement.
{"formula": "Cu2ZnSnSe4", "space_group": "I-4", "property": "dielectric response", "method": {"name": "r²SCAN perturbation theory, at 0 K", "program": "dft", "known_error": "In our tests against measurements, in r²SCAN, electronic permittivities were typically 5% off (81 crystals)."}, "notes": ["The remaining notes are on the crystal's structure and ground state.", "r²SCAN puts Cu's and Ag's filled d levels too high, so such a compound's gap is typically 0.6 to 1.1 eV too narrow, and can close."], "caution": "Some of these results are doubtful; see the notes after them.", "values": {"static_permittivity": null, "electronic_permittivity": null, "ionic_permittivity": null, "refractive_index": null, "principal_refractive_indices": null, "birefringence": null, "reflectance_below_the_gap": null, "electronic_polarisability_Å3_per_formula_unit": null, "static_permittivity_tensor": null, "electronic_permittivity_tensor": null, "born_charges_e": null, "infrared_active_frequencies_cm-1": null, "permittivity_that_each_adds": null, "other_optical_frequencies_cm-1": null, "highest_polar_longitudinal_frequency_cm-1": null}, "structure": {"cell": {"a": 5.7, "c": 11.378}, "sites": [["Cu", "2a", 0, 0, 0], ["Cu", "2c", 0, 0.5, 0.25], ["Zn", "2b", 0, 0, 0.5], ["Sn", "2d", 0, 0.5, 0.75], ["Se", "8g", 0.2333, 0.259, 0.1201]], "relaxed_in": "r²SCAN", "starting_structure": "a calculated one from the Materials Project"}, "ground_state": {"method": "r²SCAN", "program": "dft", "energy_above_hull_meV_per_atom": 6, "magnetic_order": "none"}, "notes_on_the_results": {"notes": ["The numbers that follow are only as calculated, and are too unsure to count as results. In r²SCAN the gap is only 0.08 eV, which is too small for us to rely on the response to a field. The response to a field didn't converge with the k-points. The DFT code puts the error of ε∞ at 26.", "Electronic permittivity ε∞, with the ions held: 13.68 in the plane of a and b and 14.48 along c, with a mean of 13.95. Well below the gap and above the vibrations, the mean gives a refractive index of 3.735, and the birefringence is 0.106, with the higher index for a field along c.", "Born charges in e, as means over directions: Cu1 +1.04, Cu2 +1.06 (principal values +0.93, +0.93 and +1.32), Zn +2.15, Sn +2.97, Se −1.80 (principal values −2.63, −1.61 and −1.17).", "Static permittivity, with the ions free and the cell held: 16.0 in the plane of a and b and 17.6 along c, with a mean of 16.5. Of the 2.59 that the ions add to the mean permittivity, 0.64 comes from the vibration at 178 cm⁻¹ (kinetic energy 52% Se and 37% Cu), 0.54 from that at 182 cm⁻¹ (59% Se and 35% Cu) and 0.49 from that at 204 cm⁻¹ (53% Se and 43% Zn). The polar vibrations' mean frequency, weighted by what each adds and taken over inverse squares, is 195 cm⁻¹. That leaves out those under 157 cm⁻¹, which together add only 0.09.", "Optical vibrations at Γ, without the longitudinal shift, in cm⁻¹: 61* (×2), 73*, 81* (×2), 84*, 143* (×2), 157*, 172, 174, 178*, 182* (×2), 189, 204* (×2), 209*, 218* (×2), 225*. Those marked * are infrared-active. The lowest optical vibration's kinetic energy is 48% Cu and 36% Se, and the highest one's 61% Se and 38% Sn. With the field that a long polar wave brings, the highest frequency in any direction is 231 cm⁻¹.", "Spin–orbit coupling closes the gap in r²SCAN, so these values, which leave it out, may be far off."]}, "run_times": {"this_property": ["r²SCAN DFPT Γ-point phonons, permittivity and Born charges with their ground state (8 atoms, 200 k-points, 800-point k-mesh for the field's response in a reduced basis): 24 min on 16 vCPUs (AMD EPYC).", "r²SCAN DFPT permittivity and Born charges with their ground state (8 atoms, 864 k-points, 2,304-point k-mesh for the field's response in a reduced basis): 8.6 min on 32 vCPUs (AMD EPYC).", "Together these used 11 vCPU-hours."]}}